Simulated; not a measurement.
{"formula": "C9H20Br5N", "space_group": "I-4", "property": "electronic permittivity and Born charges", "method": {"name": "HSE06 perturbation theory, with the ions held, on the structure from r²SCAN+rVV10", "program": "dft", "known_error": "In our tests of HSE06 on 19 crystals without moments, the electronic permittivity was typically 2% from the measured one, and at worst 35% too low, but no tested crystal was molecular or hydrogen-bonded."}, "notes": ["The indices and the reflectance, at normal incidence, hold well below the gap and above the vibrations, and the polarisability is by Clausius and Mossotti's relation. A single permittivity is a mean over directions, and the single index and the reflectance follow from the mean electronic permittivity. The principal indices are listed lowest first, and the birefringence is their spread.", "Tensors have x along a and y in the plane of a and b, and a Born tensor is that of the atom at its site's listed position, with a row for each direction of the field. An element's sites are numbered in the structure's order.", "The structure's stability wasn't tested in HSE06.", "The remaining notes are on the crystal's structure and ground state.", "In a crystal of molecules, the gap in r²SCAN+rVV10 was typically 35 to 45% narrower than by G₀W₀ in our tests."], "values": {"electronic_permittivity": 2.99, "refractive_index": 1.73, "principal_refractive_indices": [1.717, 1.717, 1.757], "birefringence": 0.041, "reflectance_below_the_gap": 0.072, "electronic_polarisability_Å3_per_formula_unit": 38.0, "electronic_permittivity_tensor": [[2.95, 0, 0], [0, 2.95, 0], [0, 0, 3.09]], "born_charges_e": [{"site": "C1", "mean": 1.0, "tensor": [[1.04, 0.04, 0], [-0.04, 1.04, 0], [0, 0, 0.92]]}, {"site": "C2", "mean": -0.05, "tensor": [[-0.02, -0.04, 0.01], [-0.05, -0.04, -0.12], [-0.04, -0.14, -0.09]]}, {"site": "C3", "mean": 0.3, "tensor": [[0.22, 0.13, 0.14], [0.17, 0.33, 0.25], [0.16, 0.31, 0.34]]}, {"site": "H1", "mean": 0.07, "tensor": [[-0.01, -0.04, 0.04], [-0.07, 0.13, 0.02], [0.02, 0.02, 0.1]]}, {"site": "H2", "mean": 0.05, "tensor": [[0.04, -0.05, -0.07], [-0.02, 0.02, -0.02], [-0.09, -0.05, 0.09]]}, {"site": "H3", "mean": 0.02, "tensor": [[0.04, 0.11, 0.05], [0.1, 0.01, -0.08], [0.01, -0.06, 0.01]]}, {"site": "H4", "mean": 0.05, "tensor": [[0.02, -0.04, -0.07], [-0.04, 0.06, -0.08], [-0.07, -0.08, 0.06]]}, {"site": "H5", "mean": 0.05, "tensor": [[0.08, 0.01, 0.06], [0.01, 0.1, 0], [0.02, -0.02, -0.04]]}, {"site": "N", "mean": -0.63, "tensor": [[-0.63, 0.07, 0], [-0.07, -0.63, 0], [0, 0, -0.63]]}, {"site": "Br1", "mean": -1.9, "tensor": [[-1.77, 0.04, 0], [-0.04, -1.77, 0], [0, 0, -2.14]]}, {"site": "Br2", "mean": -0.11, "tensor": [[-0.52, 0.06, -0.02], [0.11, 0.22, -0.59], [-0.03, -0.57, -0.02]]}]}, "structure": {"cell": {"a": 8.029, "c": 12.366}, "sites": [["C", "2a", 0, 0, 0], ["C", "8g", 0.0174, 0.2208, 0.649], ["C", "8g", 0.109, 0.1116, 0.5689], ["H", "8g", 0.0306, 0.8021, 0.39], ["H", "8g", 0.0566, 0.8503, 0.7068], ["H", "8g", 0.0619, 0.6868, 0.6097], ["H", "8g", 0.1124, 0.2878, 0.6949], ["H", "8g", 0.1782, 0.1886, 0.5122], ["N", "2b", 0, 0, 0.5], ["Br", "2c", 0, 0.5, 0.25], ["Br", "8g", 0.0116, 0.8015, 0.0928]], "relaxed_in": "r²SCAN+rVV10", "starting_structure": "a measured one from the Crystallography Open Database"}, "ground_state": {"method": "r²SCAN+rVV10", "program": "dft", "energy_above_hull_meV_per_atom": 114, "magnetic_order": "none"}, "run_times": {"this_property": ["HSE06 single point (35 atoms, 2×2×2 k-mesh): 6 s on 16 vCPUs (AMD EPYC).", "HSE06 DFPT permittivity and Born charges with their ground state (35 atoms, 2×2×2 k-mesh, further k-points of its own for the field's response): 40 s on 16 vCPUs (Intel Xeon).", "Together these used 12 vCPU-minutes."]}}